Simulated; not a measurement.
{"formula": "Y2Pt2In", "space_group": "P4/mbm", "property": "plasma frequency and Fermi velocity", "method": {"name": "r²SCAN", "program": "The DFT code and BoltzTraP2 26.3.1", "known_error": "In our tests on 28 metals, its plasma frequencies missed the measured ones by 13% in the median and were mostly too high, most of all in the magnets Fe and FeSn, at 1.7 and 2.6 times the measured."}, "notes": ["BoltzTraP2 interpolated the bands from 616 irreducible k-points. The sums over the Fermi surface are at 300 K, without spin–orbit coupling. The plasma frequency is Drude's, unscreened. All electrons are taken to have one mean free path λ, which isn't calculated. Correlations that make electrons heavier are left out."], "caution": "The crystal's structure or ground state is in some doubt; see the notes after the results.", "structure": {"cell": {"a": 7.718, "c": 3.691}, "sites": [["Y", "4g", 0.1702, 0.6702, 0], ["Pt", "4h", 0.3694, 0.8694, 0.5], ["In", "2b", 0, 0, 0.5]], "relaxed_in": "r²SCAN", "starting_structure": "a calculated one from the Materials Cloud three-dimensional crystals database, as copied in the data set Massive Atomic Diversity"}, "values": {"plasma_frequency_eV": 4.35, "rms_fermi_velocity_1e5_m_per_s": 5.21, "resistivity_times_mean_free_path_1e-16_ohm_m2": 15.1, "lowest_plasma_frequency_eV": 4.22, "highest_plasma_frequency_eV": 4.61, "resistivity_times_mean_free_path_along_best_axis_1e-16_ohm_m2": 13.1, "resistivity_times_mean_free_path_along_worst_axis_1e-16_ohm_m2": 16.4}, "ground_state": {"method": "r²SCAN", "program": "dft", "energy_above_hull_meV_per_atom": 31, "magnetic_order": "none"}, "notes_on_the_results": {"notes": ["The plasma frequency is 4.22 eV in the ab plane and 4.61 along c, with a root mean square of 4.35.", "The resistivity times λ is 16.4 × 10⁻¹⁶ Ω m² in the ab plane and 13.1 along c, with a harmonic mean of 15.1.", "The remaining notes are on the crystal's structure and ground state.", "Learned potentials relaxed some other structures of this formula and put them higher, and DFT didn't calculate them, so one may still be lower."]}, "run_times": {"this_property": ["r²SCAN single point with band energies (10 atoms, 275 k-points, bands at 48 k-points): 61 s on 4 vCPUs (Intel Xeon).", "r²SCAN single point with band energies, 6 runs (10 atoms, 275 k-points): from 8 s (bands at 106 k-points) to 31 s (bands at 616 k-points) on 16 vCPUs, summing to 1.9 min.", "BoltzTraP2, band interpolation and Boltzmann transport, 4 runs (10 atoms, 10 bands): from 6 s (48 irreducible k-points) to 11 s (252 irreducible k-points) on 4 vCPUs (Intel Xeon), summing to 32 s.", "Together these used 36 vCPU-minutes."]}}